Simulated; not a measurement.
{"formula": "Ca(N3)2·2H2O", "space_group": "P2_1/c", "property": "Bader charges", "method": {"name": "r²SCAN+rVV10, with Bader's analysis of the density", "program": "our DFT code", "known_error": "In our tests on over 100 crystals, our DFT code's and VASP's mean charges of an element differed by 0.01 e in the median, and by about 0.3 e at most, in perchlorates, where our DFT code's match a calculation with all the electrons."}, "notes": ["Sites are numbered by element in the order of the structure's list, and are given only where an element's atoms differ by 0.05 e or more.", "A Bader charge is not an oxidation state: in a salt it's usually smaller, and in an alloy it also counts how the atoms share the space.", "Our own script averages the atoms' charges, and gives any maximum of the density on a bond between two like atoms of a non-metal or metalloid to those atoms.", "The remaining notes are on the crystal's structure and ground state.", "r²SCAN makes azides too stable beside N₂. So an azide can seem stable though the real one would release energy by giving off N₂.", "The gap in r²SCAN+rVV10 is typically 20 to 30% too narrow, by our tests."], "values": {"mean_charges_e": {"Ca": 1.66, "O": -1.29, "N": -0.26, "H": 0.62}, "charges_of_unlike_sites_e": {"N1": -0.39, "N2": -0.29, "N3": -0.21, "N4": -0.3, "N5": -0.2, "N6": -0.19}, "mean_basin_volumes_Å3": {"Ca": 12.1, "O": 15.8, "N": 12.9, "H": 1.7}}, "structure": {"cell": {"a": 7.819, "b": 6.017, "c": 11.688, "beta": 111.74}, "sites": [["Ca", "4e", 0.1693, 0.2465, 0.4879], ["O", "4e", 0.0111, 0.0883, 0.6168], ["O", "4e", 0.1361, 0.5822, 0.6108], ["N", "4e", 0.2015, 0.5727, 0.3546], ["N", "4e", 0.3214, 0.1124, 0.3404], ["N", "4e", 0.3599, 0.6027, 0.373], ["N", "4e", 0.3583, 0.5846, 0.0992], ["N", "4e", 0.4816, 0.1003, 0.3707], ["N", "4e", 0.486, 0.1261, 0.1093], ["H", "4e", 0.0743, 0.7013, 0.8718], ["H", "4e", 0.0898, 0.0423, 0.7012], ["H", "4e", 0.1881, 0.5215, 0.6952], ["H", "4e", 0.229, 0.6942, 0.6089]], "relaxed_in": "r²SCAN+rVV10", "starting_structure": "a measured one from the Crystallography Open Database"}, "ground_state": {"method": "r²SCAN+rVV10", "program": "our DFT code", "energy_above_hull_meV_per_atom": 239, "magnetic_order": "none"}, "run_times": {"this_property": ["Our DFT code, r²SCAN+rVV10 single point with Bader charges (52 atoms, 72 k-points): 28 s on 16 vCPUs (AMD EPYC)."]}}